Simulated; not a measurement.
{"formula": "Na2B8O13", "space_group": "P2_1/c", "property": "relaxed structure and ground state", "method": {"name": "optB88-vdW", "program": "VASP 6.6.1", "in_general": "The crystal is relaxed with density functional theory in VASP, a plane-wave PAW code, using optB88-vdW, a nonlocal van der Waals functional, with spin. DFT starts from a learned potential's guess (PET-MAD or PET-OMat) where that lies near the starting structure, and from the starting structure too where the guess goes far. A few collinear magnetic orders are tried wherever a moment survives, and the relaxation keeps the starting symmetry unless such an order lowers it. All this is at 0 K, for perfectly ordered crystals, without zero-point energy, spin–orbit coupling or a Hubbard U. VASP gives the energies, forces and stresses, and our own optimiser moves the atoms and the cell, with the stress corrected for the finite cutoff."}, "values": {"volume_Å3_per_atom": 10.41, "density_g_per_cm3": 2.36, "formation_energy_eV_per_atom": -2.582, "band_gap_eV": 5.56, "least_direct_gap_eV": 5.56, "magnetic_order": "none"}, "structure": {"cell": {"a": 8.352, "b": 17.789, "c": 6.507, "beta": 97.95}, "sites": [["Na", "4e", 0.0161, 0.1349, 0.3988], ["Na", "4e", 0.4361, 0.5996, 0.4586], ["B", "4e", 0.0356, 0.6721, 0.5215], ["B", "4e", 0.1783, 0.0821, 0.9213], ["B", "4e", 0.1946, 0.0122, 0.5775], ["B", "4e", 0.2177, 0.2188, 0.9046], ["B", "4e", 0.2614, 0.5047, 0.7294], ["B", "4e", 0.2714, 0.7455, 0.9626], ["B", "4e", 0.322, 0.6071, 0.9877], ["B", "4e", 0.4599, 0.1997, 0.4392], ["O", "4e", 0.0277, 0.1026, 0.008], ["O", "4e", 0.0516, 0.2305, 0.9039], ["O", "4e", 0.1322, 0.0622, 0.7024], ["O", "4e", 0.1824, 0.6885, 0.4544], ["O", "4e", 0.1848, 0.0352, 0.3708], ["O", "4e", 0.2107, 0.6751, 0.9555], ["O", "4e", 0.2531, 0.5576, 0.1344], ["O", "4e", 0.2735, 0.0229, 0.0365], ["O", "4e", 0.286, 0.1504, 0.9231], ["O", "4e", 0.2976, 0.214, 0.3859], ["O", "4e", 0.3353, 0.572, 0.7871], ["O", "4e", 0.4377, 0.742, 0.4799], ["O", "4e", 0.4828, 0.6301, 0.0894]], "relaxed_in": "optB88-vdW", "starting_structure": "a measured one from the Crystallography Open Database", "before_relaxation": {"space_group": "P2_1/c", "cell": {"a": 8.429, "b": 17.796, "c": 6.542, "beta": 96.49}, "sites": [["Na", "4e", 0.0367, 0.1374, 0.4181], ["Na", "4e", 0.4234, 0.5994, 0.459], ["B", "4e", 0.0231, 0.6733, 0.5148], ["B", "4e", 0.1859, 0.0818, 0.9384], ["B", "4e", 0.199, 0.0115, 0.5938], ["B", "4e", 0.2327, 0.216, 0.9183], ["B", "4e", 0.2561, 0.5058, 0.7429], ["B", "4e", 0.2626, 0.7448, 0.9731], ["B", "4e", 0.3181, 0.6079, 0.9918], ["B", "4e", 0.4724, 0.2023, 0.4463], ["O", "4e", 0.0363, 0.1046, 0.0232], ["O", "4e", 0.0693, 0.2287, 0.9068], ["O", "4e", 0.1474, 0.0622, 0.7236], ["O", "4e", 0.171, 0.691, 0.4608], ["O", "4e", 0.1824, 0.0334, 0.3888], ["O", "4e", 0.2062, 0.6745, 0.969], ["O", "4e", 0.2563, 0.5578, 0.1435], ["O", "4e", 0.2702, 0.0218, 0.0526], ["O", "4e", 0.2964, 0.148, 0.9417], ["O", "4e", 0.3143, 0.2179, 0.403], ["O", "4e", 0.3257, 0.573, 0.7921], ["O", "4e", 0.4237, 0.7405, 0.4891], ["O", "4e", 0.4761, 0.6324, 0.0766]]}}, "measured": ["The calculation began from the structure of COD 8103738 (Zeitschrift fuer Kristallographie (149,1979-) 217 444 2002)."], "notes_on_the_results": {"notes": ["Relaxed Na₂B₈O₁₃: space group P2_1/c, 92 atoms in the primitive cell, 10.41 Å³ per atom, 2.36 g/cm³", "Neighbours: Na1 has 8 O at 2.29 to 2.81 Å. Na2 has 8 O at 2.45 to 2.78 Å. B1, B3, B4, B5, B6 and B8 have 3 O at 1.34 to 1.40 Å. B2 and B7 have 4 O at 1.46 to 1.52 Å. O1, O2, O3, O11, O12 and O13 have 2 B at 1.35 to 1.49 Å (117 to 132° apart) and 1 Na at 2.41 to 2.62 Å. O4, O7 and O8 have 2 B at 1.36 to 1.47 Å (122 to 131° apart) and 2 Na at 2.54 to 2.81 Å. O5 has 2 B at 1.39 and 1.40 Å (121° apart) and 1 Na at 2.29 Å. O6 and O9 have 2 B (1 at 1.34 to 1.35 and 1 at 1.51 to 1.52 Å) (119 to 121° apart) and 1 Na at 2.34 to 2.51 Å. O10 has 2 B at 1.38 Å (128° apart) and 1 Na at 2.75 Å. The shortest Na–B distance is 2.79 Å and Na–Na 3.72 Å.", "Formation energy: −2.582 eV per atom, from bcc Na (space group Im-3m), α-rhombohedral B (space group R-3m) and O₂ molecules.", "Magnetism: no moments survive from a start with parallel spins.", "Band gap (optB88-vdW): 5.56 eV, direct, at Γ."]}, "run_times": {"this_calculation": ["The learned potential PET-MAD, first guess at the structure, which DFT may not use (92 atoms): 47 s on 4 vCPUs (AMD EPYC).", "VASP, optB88-vdW single point, 2 runs (92 atoms): 7.9 min (6 k-points, spin-polarised, light settings) and 16 min (24 k-points) on 32 vCPUs (AMD EPYC).", "The learned potential PET-OMat, finite-difference Hessian to precondition DFT's relaxation (92 atoms): 50 s on 4 vCPUs (AMD EPYC).", "VASP, optB88-vdW relaxation (92 atoms, 6 k-points, 7 steps): 27 min on 32 vCPUs (Intel Xeon).", "VASP, optB88-vdW single point with band energies (92 atoms, 12 k-points, bands at 47 k-points): 35 min on 32 vCPUs (AMD EPYC).", "Together these used 46 vCPU-hours."]}}